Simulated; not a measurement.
{"series": "On NiCl₂(10-14), HL hands one L to one Ni atom, and leaves with one of the surface's halogen atoms", "what_changes": "the ligand L", "about": "These values are gathered from the members' own records, and the series may have further members that aren't given here. A pair of members is compared in the methods that have both. The methods disagree on it if two put it in opposite orders, each by more than any stated margin, and it's otherwise too close to tell if one is within that margin. Signs are counted likewise. A percentage is null where the mean size is within the margin. Agreement between methods doesn't show that they're right.", "quantities": [{"quantity": "the barrier from the lowest earlier minimum on the surface to the saddle, in eV", "methods_and_checks": ["A model of a step in thermal atomic layer etching. Materials and reagents are varied systematically, so this pair needn't be a known or workable etch. A star marks what is bound to the surface. Each gas is the one written molecule, though some would condense or form dimers, as those of Al and Ga do strongly. Plane-wave PAW DFT on slabs in the DFT code, with no zero-point terms. A learned potential proposed the structures, r²SCAN+rVV10 converged them, and any other method is a single point on those. This sort missed our check against the temperatures at which chlorosilanes begin to exchange Cl for F on fluoride powders, which tests only an order. Over 14 cases, the path's highest point over the free reagent in r²SCAN+rVV10 put 16 of 22 like pairs (73%) in the measured order, where the mark was 75% and chance gives 50%. No other reagent or sort of surface was tested. Si(CH₃)₄, which doesn't react, lay above SiCl₄ on 5 of the 5 fluorides that have both values, where the mark was 5 of 6. No single step's measured barrier was found. RPBE has no dispersion term, so can put a state that dispersion binds, as it does a large adsorbed molecule, far too high. The methods' agreement is therefore also counted without it. A search with twice the effort and another seed led DFT to a highest saddle or a product over 0.1 eV lower in 8 of 28 repeated cases (by up to 1.19 eV), and to another sort of outcome in 3. On bare oxides alone, it found a lower one in 4 of 7. "], "members": [{"member": "Br", "note": "Cl* + HBr → Br* + HCl. H goes to a bridging Cl of the same Ni atom. Its path's highest saddle is another motion's."}, {"member": "CF₃COO", "note": "Cl* + CF₃COOH → CF₃COO* + HCl. H goes to a bridging Cl of the same Ni atom. In r²SCAN+rVV10 this path's own products lie 0.5 eV above the saddle. Its own record lists a doubt.", "r²SCAN+rVV10": 1.0, "HSE06-D3(BJ)": 1.08, "rev-vdW-DF2": 1.04, "RPBE": 1.2, "ωB97M-V": 0.97}, {"member": "CH₃COO", "note": "Cl* + CH₃COOH → CH₃COO* + HCl. H goes to a bridging Cl of the same Ni atom. In r²SCAN+rVV10 this path's own products lie 0.2 eV above the saddle.", "r²SCAN+rVV10": 1.15, "HSE06-D3(BJ)": 1.24, "rev-vdW-DF2": 1.19, "RPBE": 1.36, "ωB97M-V": 1.09}, {"member": "HCOO", "note": "Cl* + HCOOH → HCOO* + HCl. H goes to a bridging Cl of the same Ni atom. In r²SCAN+rVV10 this path's own products lie 0.3 eV above the saddle.", "r²SCAN+rVV10": 1.11, "HSE06-D3(BJ)": 1.2, "rev-vdW-DF2": 1.15, "RPBE": 1.3, "ωB97M-V": 1.08}, {"member": "I", "note": "Cl* + HI → I* + HCl. H goes to a bridging Cl of the same Ni atom. Its own record lists a doubt. Its saddle is very loose, or another motion's.", "r²SCAN+rVV10": 1.06, "HSE06-D3(BJ)": 1.03, "rev-vdW-DF2": 0.86, "RPBE": 0.57}, {"member": "Me₂amd", "note": "Cl* + H(Me₂amd) → Me₂amd* + HCl. Me₂amd is N,N'-dimethylacetamidinate. H goes to a bridging Cl of the same Ni atom. Its path's highest saddle is another motion's."}, {"member": "acac", "note": "Cl* + Hacac → acac* + HCl. acac is acetylacetonate. H goes to a bridging Cl of the same Ni atom. A learned potential found a lower route with no saddle. The path also pulls the metal atom from its site. In r²SCAN+rVV10 this path's own products lie 0.4 eV above the saddle. No path was converged up to one of its minima, so a higher saddle may lie there. Its path ends far above the lowest product."}, {"member": "acnac", "note": "Cl* + Hacnac → acnac* + HCl. acnac is 4-iminopent-2-en-2-olate. H goes to a bridging Cl of the same Ni atom. No path was found."}, {"member": "dmae", "note": "Cl* + Hdmae → dmae* + HCl. dmae is 2-dimethylaminoethoxide. H goes to a bridging Cl of the same Ni atom. No path was converged up to one of its minima, so a higher saddle may lie there. HSE06-D3(BJ) is less sure here. Its own record lists a doubt. It counts from the gas bound at another site.", "r²SCAN+rVV10": 1.72, "HSE06-D3(BJ)": 1.72, "rev-vdW-DF2": 1.51, "RPBE": 1.19, "ωB97M-V": 1.87}, {"member": "hfac", "note": "No reliable value was found."}, {"member": "tfac", "note": "Cl* + Htfac → tfac* + HCl. tfac is trifluoroacetylacetonate. H goes to a bridging Cl of the same Ni atom. No path was found."}], "agreement": {"margin": 0.03, "all methods but RPBE": {"on_each_member's_sign": {"agree": 5, "disagree": 0}, "on_each_pair's_order": {"agree": 8, "disagree": 1, "too_close_to_tell": 1}}, "all methods": {"on_each_member's_sign": {"agree": 5, "disagree": 0}, "on_each_pair's_order": {"agree": 5, "disagree": 3, "too_close_to_tell": 2}}, "HSE06-D3(BJ) against r²SCAN+rVV10": {"on_each_member's_sign": {"agree": 5, "disagree": 0}, "on_each_pair's_order": {"agree": 9, "disagree": 1}, "mean_difference": 0.046, "mean_absolute_difference_as_percent_of_the_mean_size": 4.8, "mean_absolute_difference_in_changes_between_members_as_percent_of_their_mean_size": 21.6}, "rev-vdW-DF2 against r²SCAN+rVV10": {"on_each_member's_sign": {"agree": 5, "disagree": 0}, "on_each_pair's_order": {"agree": 9, "disagree": 1}, "mean_difference": -0.058, "mean_absolute_difference_as_percent_of_the_mean_size": 8.8, "mean_absolute_difference_in_changes_between_members_as_percent_of_their_mean_size": 48.4}, "ωB97M-V against r²SCAN+rVV10": {"on_each_member's_sign": {"agree": 4, "disagree": 0}, "on_each_pair's_order": {"agree": 5, "disagree": 0, "too_close_to_tell": 1}, "mean_difference": 0.0075, "mean_absolute_difference_as_percent_of_the_mean_size": 5.4, "mean_absolute_difference_in_changes_between_members_as_percent_of_their_mean_size": 28.6}, "RPBE against r²SCAN+rVV10": {"on_each_member's_sign": {"agree": 5, "disagree": 0}, "on_each_pair's_order": {"agree": 6, "disagree": 3, "too_close_to_tell": 1}, "mean_difference": -0.084, "mean_absolute_difference_as_percent_of_the_mean_size": 26.8, "mean_absolute_difference_in_changes_between_members_as_percent_of_their_mean_size": 141.8}}}, {"quantity": "the largest rise on the whole way from the reactants to the products, any desorption included, in eV", "methods_and_checks": ["A model of a step in thermal atomic layer etching. Materials and reagents are varied systematically, so this pair needn't be a known or workable etch. A star marks what is bound to the surface. Each gas is the one written molecule, though some would condense or form dimers, as those of Al and Ga do strongly. Plane-wave PAW DFT on slabs in the DFT code, with no zero-point terms. A learned potential proposed the structures, r²SCAN+rVV10 converged them, and any other method is a single point on those. This sort missed our check against the temperatures at which chlorosilanes begin to exchange Cl for F on fluoride powders, which tests only an order. Over 14 cases, the path's highest point over the free reagent in r²SCAN+rVV10 put 16 of 22 like pairs (73%) in the measured order, where the mark was 75% and chance gives 50%. No other reagent or sort of surface was tested. Si(CH₃)₄, which doesn't react, lay above SiCl₄ on 5 of the 5 fluorides that have both values, where the mark was 5 of 6. No single step's measured barrier was found. RPBE has no dispersion term, so can put a state that dispersion binds, as it does a large adsorbed molecule, far too high. The methods' agreement is therefore also counted without it. A search with twice the effort and another seed led DFT to a highest saddle or a product over 0.1 eV lower in 8 of 28 repeated cases (by up to 1.19 eV), and to another sort of outcome in 3. On bare oxides alone, it found a lower one in 4 of 7. "], "members": [{"member": "Br", "note": "Cl* + HBr → Br* + HCl. H goes to a bridging Cl of the same Ni atom. Its path's highest saddle is another motion's."}, {"member": "CF₃COO", "note": "Cl* + CF₃COOH → CF₃COO* + HCl. H goes to a bridging Cl of the same Ni atom. In r²SCAN+rVV10 this path's own products lie 0.5 eV above the saddle. Its rise runs up to a product that has a lower form."}, {"member": "CH₃COO", "note": "Cl* + CH₃COOH → CH₃COO* + HCl. H goes to a bridging Cl of the same Ni atom. In r²SCAN+rVV10 this path's own products lie 0.2 eV above the saddle.", "r²SCAN+rVV10": 1.32, "HSE06-D3(BJ)": 1.33, "rev-vdW-DF2": 1.24, "RPBE": 1.36, "ωB97M-V": 1.24}, {"member": "HCOO", "note": "Cl* + HCOOH → HCOO* + HCl. H goes to a bridging Cl of the same Ni atom. In r²SCAN+rVV10 this path's own products lie 0.3 eV above the saddle.", "r²SCAN+rVV10": 1.38, "HSE06-D3(BJ)": 1.41, "rev-vdW-DF2": 1.32, "RPBE": 1.3, "ωB97M-V": 1.32}, {"member": "I", "note": "Cl* + HI → I* + HCl. H goes to a bridging Cl of the same Ni atom. Its own record lists a doubt. Its saddle is very loose, or another motion's.", "r²SCAN+rVV10": 1.06, "HSE06-D3(BJ)": 1.03, "rev-vdW-DF2": 0.86, "RPBE": 0.57}, {"member": "Me₂amd", "note": "Cl* + H(Me₂amd) → Me₂amd* + HCl. Me₂amd is N,N'-dimethylacetamidinate. H goes to a bridging Cl of the same Ni atom. Its path's highest saddle is another motion's."}, {"member": "acac", "note": "Cl* + Hacac → acac* + HCl. acac is acetylacetonate. H goes to a bridging Cl of the same Ni atom. A learned potential found a lower route with no saddle. The path also pulls the metal atom from its site. In r²SCAN+rVV10 this path's own products lie 0.4 eV above the saddle. No path was converged up to one of its minima, so a higher saddle may lie there. Its path ends far above the lowest product."}, {"member": "acnac", "note": "Cl* + Hacnac → acnac* + HCl. acnac is 4-iminopent-2-en-2-olate. H goes to a bridging Cl of the same Ni atom. No path was found."}, {"member": "dmae", "note": "Cl* + Hdmae → dmae* + HCl. dmae is 2-dimethylaminoethoxide. H goes to a bridging Cl of the same Ni atom. No path was converged up to one of its minima, so a higher saddle may lie there. HSE06-D3(BJ) is less sure here. Its own record lists a doubt. It counts from the gas bound at another site.", "r²SCAN+rVV10": 1.72, "HSE06-D3(BJ)": 1.72, "rev-vdW-DF2": 1.51, "RPBE": 1.19, "ωB97M-V": 1.87}, {"member": "hfac", "note": "No reliable value was found."}, {"member": "tfac", "note": "Cl* + Htfac → tfac* + HCl. tfac is trifluoroacetylacetonate. H goes to a bridging Cl of the same Ni atom. No path was found."}], "agreement": {"margin": 0.03, "all methods but RPBE": {"on_each_member's_sign": {"agree": 4, "disagree": 0}, "on_each_pair's_order": {"agree": 6, "disagree": 0}}, "all methods": {"on_each_member's_sign": {"agree": 4, "disagree": 0}, "on_each_pair's_order": {"agree": 3, "disagree": 3}}, "HSE06-D3(BJ) against r²SCAN+rVV10": {"on_each_member's_sign": {"agree": 4, "disagree": 0}, "on_each_pair's_order": {"agree": 6, "disagree": 0}, "mean_difference": 0.0025, "mean_absolute_difference_as_percent_of_the_mean_size": 1.3, "mean_absolute_difference_in_changes_between_members_as_percent_of_their_mean_size": 9.3}, "rev-vdW-DF2 against r²SCAN+rVV10": {"on_each_member's_sign": {"agree": 4, "disagree": 0}, "on_each_pair's_order": {"agree": 6, "disagree": 0}, "mean_difference": -0.137, "mean_absolute_difference_as_percent_of_the_mean_size": 10.0, "mean_absolute_difference_in_changes_between_members_as_percent_of_their_mean_size": 27.9}, "ωB97M-V against r²SCAN+rVV10": {"on_each_member's_sign": {"agree": 3, "disagree": 0}, "on_each_pair's_order": {"agree": 3, "disagree": 0}, "mean_difference": 0.00333, "mean_absolute_difference_as_percent_of_the_mean_size": 6.6, "mean_absolute_difference_in_changes_between_members_as_percent_of_their_mean_size": 57.5}, "RPBE against r²SCAN+rVV10": {"on_each_member's_sign": {"agree": 4, "disagree": 0}, "on_each_pair's_order": {"agree": 3, "disagree": 3}, "mean_difference": -0.265, "mean_absolute_difference_as_percent_of_the_mean_size": 20.8, "mean_absolute_difference_in_changes_between_members_as_percent_of_their_mean_size": 103.9}}}, {"quantity": "the saddle's energy from the gas, in eV", "methods_and_checks": ["A model of a step in thermal atomic layer etching. Materials and reagents are varied systematically, so this pair needn't be a known or workable etch. A star marks what is bound to the surface. Each gas is the one written molecule, though some would condense or form dimers, as those of Al and Ga do strongly. Plane-wave PAW DFT on slabs in the DFT code, with no zero-point terms. A learned potential proposed the structures, r²SCAN+rVV10 converged them, and any other method is a single point on those. This sort missed our check against the temperatures at which chlorosilanes begin to exchange Cl for F on fluoride powders, which tests only an order. Over 14 cases, the path's highest point over the free reagent in r²SCAN+rVV10 put 16 of 22 like pairs (73%) in the measured order, where the mark was 75% and chance gives 50%. No other reagent or sort of surface was tested. Si(CH₃)₄, which doesn't react, lay above SiCl₄ on 5 of the 5 fluorides that have both values, where the mark was 5 of 6. No single step's measured barrier was found. RPBE has no dispersion term, so can put a state that dispersion binds, as it does a large adsorbed molecule, far too high. The methods' agreement is therefore also counted without it. A search with twice the effort and another seed led DFT to a highest saddle or a product over 0.1 eV lower in 8 of 28 repeated cases (by up to 1.19 eV), and to another sort of outcome in 3. On bare oxides alone, it found a lower one in 4 of 7. "], "members": [{"member": "Br", "note": "Cl* + HBr → Br* + HCl. H goes to a bridging Cl of the same Ni atom. Its path's highest saddle is another motion's."}, {"member": "CF₃COO", "note": "Cl* + CF₃COOH → CF₃COO* + HCl. H goes to a bridging Cl of the same Ni atom. In r²SCAN+rVV10 this path's own products lie 0.5 eV above the saddle. Its own record lists a doubt.", "r²SCAN+rVV10": 0.02, "HSE06-D3(BJ)": 0.23, "rev-vdW-DF2": 0.25, "RPBE": 0.99, "ωB97M-V": 0.04}, {"member": "CH₃COO", "note": "Cl* + CH₃COOH → CH₃COO* + HCl. H goes to a bridging Cl of the same Ni atom. In r²SCAN+rVV10 this path's own products lie 0.2 eV above the saddle.", "r²SCAN+rVV10": 0.08, "HSE06-D3(BJ)": 0.28, "rev-vdW-DF2": 0.31, "RPBE": 1.02, "ωB97M-V": 0.07}, {"member": "HCOO", "note": "Cl* + HCOOH → HCOO* + HCl. H goes to a bridging Cl of the same Ni atom. In r²SCAN+rVV10 this path's own products lie 0.3 eV above the saddle.", "r²SCAN+rVV10": 0.09, "HSE06-D3(BJ)": 0.3, "rev-vdW-DF2": 0.32, "RPBE": 1.01, "ωB97M-V": 0.11}, {"member": "I", "note": "Cl* + HI → I* + HCl. H goes to a bridging Cl of the same Ni atom. Its own record lists a doubt. Its saddle is very loose, or another motion's.", "r²SCAN+rVV10": 0.63, "HSE06-D3(BJ)": 0.6, "rev-vdW-DF2": 0.47, "RPBE": 0.6}, {"member": "Me₂amd", "note": "Cl* + H(Me₂amd) → Me₂amd* + HCl. Me₂amd is N,N'-dimethylacetamidinate. H goes to a bridging Cl of the same Ni atom. Its path's highest saddle is another motion's."}, {"member": "acac", "note": "Cl* + Hacac → acac* + HCl. acac is acetylacetonate. H goes to a bridging Cl of the same Ni atom. A learned potential found a lower route with no saddle. The path also pulls the metal atom from its site. In r²SCAN+rVV10 this path's own products lie 0.4 eV above the saddle. No path was converged up to one of its minima, so a higher saddle may lie there. Its path ends far above the lowest product."}, {"member": "acnac", "note": "Cl* + Hacnac → acnac* + HCl. acnac is 4-iminopent-2-en-2-olate. H goes to a bridging Cl of the same Ni atom. No path was found."}, {"member": "dmae", "note": "Cl* + Hdmae → dmae* + HCl. dmae is 2-dimethylaminoethoxide. H goes to a bridging Cl of the same Ni atom. No path was converged up to one of its minima, so a higher saddle may lie there. HSE06-D3(BJ) is less sure here. Its own record lists a doubt.", "r²SCAN+rVV10": 0.13, "HSE06-D3(BJ)": 0.34, "rev-vdW-DF2": 0.19, "RPBE": 1.13, "ωB97M-V": 0.22}, {"member": "hfac", "note": "No reliable value was found."}, {"member": "tfac", "note": "Cl* + Htfac → tfac* + HCl. tfac is trifluoroacetylacetonate. H goes to a bridging Cl of the same Ni atom. No path was found."}], "agreement": {"margin": 0.03, "all methods but RPBE": {"on_each_member's_sign": {"agree": 4, "disagree": 0, "too_close_to_tell": 1}, "on_each_pair's_order": {"agree": 5, "disagree": 3, "too_close_to_tell": 2}}, "all methods": {"on_each_member's_sign": {"agree": 4, "disagree": 0, "too_close_to_tell": 1}, "on_each_pair's_order": {"agree": 0, "disagree": 7, "too_close_to_tell": 3}}, "HSE06-D3(BJ) against r²SCAN+rVV10": {"on_each_member's_sign": {"agree": 4, "disagree": 0, "too_close_to_tell": 1}, "on_each_pair's_order": {"agree": 9, "disagree": 0, "too_close_to_tell": 1}, "mean_difference": 0.16, "mean_absolute_difference_as_percent_of_the_mean_size": 90.5, "mean_absolute_difference_in_changes_between_members_as_percent_of_their_mean_size": 38.6}, "rev-vdW-DF2 against r²SCAN+rVV10": {"on_each_member's_sign": {"agree": 4, "disagree": 0, "too_close_to_tell": 1}, "on_each_pair's_order": {"agree": 6, "disagree": 3, "too_close_to_tell": 1}, "mean_difference": 0.118, "mean_absolute_difference_as_percent_of_the_mean_size": 95.8, "mean_absolute_difference_in_changes_between_members_as_percent_of_their_mean_size": 74.8}, "ωB97M-V against r²SCAN+rVV10": {"on_each_member's_sign": {"agree": 3, "disagree": 0, "too_close_to_tell": 1}, "on_each_pair's_order": {"agree": 4, "disagree": 0, "too_close_to_tell": 2}, "mean_difference": 0.03, "mean_absolute_difference_as_percent_of_the_mean_size": 43.7, "mean_absolute_difference_in_changes_between_members_as_percent_of_their_mean_size": 88.2}, "RPBE against r²SCAN+rVV10": {"on_each_member's_sign": {"agree": 4, "disagree": 0, "too_close_to_tell": 1}, "on_each_pair's_order": {"agree": 3, "disagree": 4, "too_close_to_tell": 3}, "mean_difference": 0.76, "mean_absolute_difference_as_percent_of_the_mean_size": 406.3, "mean_absolute_difference_in_changes_between_members_as_percent_of_their_mean_size": 166.1}}}, {"quantity": "the adsorption energy, in eV", "methods_and_checks": ["A model of a step in thermal atomic layer etching. Materials and reagents are varied systematically, so this pair needn't be a known or workable etch. A star marks what is bound to the surface. Each gas is the one written molecule, though some would condense or form dimers, as those of Al and Ga do strongly. Plane-wave PAW DFT on slabs in the DFT code, with no zero-point terms. A learned potential proposed the structures, r²SCAN+rVV10 converged them, and any other method is a single point on those. This sort missed our check against the temperatures at which chlorosilanes begin to exchange Cl for F on fluoride powders, which tests only an order. Over 14 cases, the path's highest point over the free reagent in r²SCAN+rVV10 put 16 of 22 like pairs (73%) in the measured order, where the mark was 75% and chance gives 50%. No other reagent or sort of surface was tested. Si(CH₃)₄, which doesn't react, lay above SiCl₄ on 5 of the 5 fluorides that have both values, where the mark was 5 of 6. No single step's measured barrier was found. RPBE has no dispersion term, so can put a state that dispersion binds, as it does a large adsorbed molecule, far too high. The methods' agreement is therefore also counted without it. A search with twice the effort and another seed led DFT to a highest saddle or a product over 0.1 eV lower in 8 of 28 repeated cases (by up to 1.19 eV), and to another sort of outcome in 3. On bare oxides alone, it found a lower one in 4 of 7. "], "members": [{"member": "Br", "note": "Cl* + HBr → Br* + HCl. Its own record lists a doubt.", "r²SCAN+rVV10": -0.4, "HSE06-D3(BJ)": -0.37, "rev-vdW-DF2": -0.32, "RPBE": 0.05}, {"member": "CF₃COO", "note": "Cl* + CF₃COOH → CF₃COO* + HCl. Its own record lists a doubt.", "r²SCAN+rVV10": -0.98, "HSE06-D3(BJ)": -0.86, "rev-vdW-DF2": -0.79, "RPBE": -0.21, "ωB97M-V": -0.93}, {"member": "CH₃COO", "note": "Cl* + CH₃COOH → CH₃COO* + HCl.", "r²SCAN+rVV10": -1.07, "HSE06-D3(BJ)": -0.95, "rev-vdW-DF2": -0.88, "RPBE": -0.34, "ωB97M-V": -1.02}, {"member": "HCOO", "note": "Cl* + HCOOH → HCOO* + HCl.", "r²SCAN+rVV10": -1.01, "HSE06-D3(BJ)": -0.89, "rev-vdW-DF2": -0.82, "RPBE": -0.3, "ωB97M-V": -0.97}, {"member": "I", "note": "Cl* + HI → I* + HCl. Its own record lists a doubt.", "r²SCAN+rVV10": -0.43, "HSE06-D3(BJ)": -0.44, "rev-vdW-DF2": -0.39, "RPBE": 0.02}, {"member": "Me₂amd", "note": "Cl* + H(Me₂amd) → Me₂amd* + HCl. Me₂amd is N,N'-dimethylacetamidinate. Its own record lists a doubt.", "r²SCAN+rVV10": -1.6, "HSE06-D3(BJ)": -1.52, "rev-vdW-DF2": -1.45, "RPBE": -0.53}, {"member": "acac", "note": "Cl* + Hacac → acac* + HCl. acac is acetylacetonate. Its own record lists a doubt.", "r²SCAN+rVV10": -1.14, "HSE06-D3(BJ)": -0.99, "rev-vdW-DF2": -0.88, "RPBE": 0.11, "ωB97M-V": -1.2}, {"member": "acnac", "note": "Cl* + Hacnac → acnac* + HCl. acnac is 4-iminopent-2-en-2-olate.", "r²SCAN+rVV10": -1.48, "HSE06-D3(BJ)": -1.34, "rev-vdW-DF2": -1.24, "RPBE": -0.15, "ωB97M-V": -1.53}, {"member": "dmae", "note": "Cl* + Hdmae → dmae* + HCl. dmae is 2-dimethylaminoethoxide. Its own record lists a doubt.", "r²SCAN+rVV10": -1.59, "HSE06-D3(BJ)": -1.37, "rev-vdW-DF2": -1.32, "RPBE": -0.06, "ωB97M-V": -1.65}, {"member": "hfac", "note": "Cl* + Hhfac → hfac* + HCl. hfac is hexafluoroacetylacetonate. Its own record lists a doubt.", "r²SCAN+rVV10": -0.82, "HSE06-D3(BJ)": -0.64, "rev-vdW-DF2": -0.58, "RPBE": 0.36}, {"member": "tfac", "note": "Cl* + Htfac → tfac* + HCl. tfac is trifluoroacetylacetonate.", "r²SCAN+rVV10": -0.96, "HSE06-D3(BJ)": -0.78, "rev-vdW-DF2": -0.69, "RPBE": 0.3, "ωB97M-V": -1.02}], "agreement": {"margin": 0.03, "all methods but RPBE": {"on_each_member's_sign": {"agree": 11, "disagree": 0}, "on_each_pair's_order": {"agree": 47, "disagree": 2, "too_close_to_tell": 6}}, "all methods": {"on_each_member's_sign": {"agree": 6, "disagree": 4, "too_close_to_tell": 1}, "on_each_pair's_order": {"agree": 33, "disagree": 18, "too_close_to_tell": 4}}, "HSE06-D3(BJ) against r²SCAN+rVV10": {"on_each_member's_sign": {"agree": 11, "disagree": 0}, "on_each_pair's_order": {"agree": 50, "disagree": 0, "too_close_to_tell": 5}, "mean_difference": 0.121, "mean_absolute_difference_as_percent_of_the_mean_size": 11.8, "mean_absolute_difference_in_changes_between_members_as_percent_of_their_mean_size": 16.3}, "rev-vdW-DF2 against r²SCAN+rVV10": {"on_each_member's_sign": {"agree": 11, "disagree": 0}, "on_each_pair's_order": {"agree": 50, "disagree": 0, "too_close_to_tell": 5}, "mean_difference": 0.193, "mean_absolute_difference_as_percent_of_the_mean_size": 18.5, "mean_absolute_difference_in_changes_between_members_as_percent_of_their_mean_size": 18.3}, "ωB97M-V against r²SCAN+rVV10": {"on_each_member's_sign": {"agree": 7, "disagree": 0}, "on_each_pair's_order": {"agree": 17, "disagree": 1, "too_close_to_tell": 3}, "mean_difference": -0.0129, "mean_absolute_difference_as_percent_of_the_mean_size": 4.5, "mean_absolute_difference_in_changes_between_members_as_percent_of_their_mean_size": 21.5}, "RPBE against r²SCAN+rVV10": {"on_each_member's_sign": {"agree": 6, "disagree": 4, "too_close_to_tell": 1}, "on_each_pair's_order": {"agree": 35, "disagree": 16, "too_close_to_tell": 4}, "mean_difference": 0.975, "mean_absolute_difference_as_percent_of_the_mean_size": 93.5, "mean_absolute_difference_in_changes_between_members_as_percent_of_their_mean_size": 92.0}}}, {"quantity": "the reaction energy, in eV", "methods_and_checks": ["A model of a step in thermal atomic layer etching. Materials and reagents are varied systematically, so this pair needn't be a known or workable etch. A star marks what is bound to the surface. Each gas is the one written molecule, though some would condense or form dimers, as those of Al and Ga do strongly. Plane-wave PAW DFT on slabs in the DFT code, with no zero-point terms. A learned potential proposed the structures, r²SCAN+rVV10 converged them, and any other method is a single point on those. This sort missed our check against the temperatures at which chlorosilanes begin to exchange Cl for F on fluoride powders, which tests only an order. Over 14 cases, the path's highest point over the free reagent in r²SCAN+rVV10 put 16 of 22 like pairs (73%) in the measured order, where the mark was 75% and chance gives 50%. No other reagent or sort of surface was tested. Si(CH₃)₄, which doesn't react, lay above SiCl₄ on 5 of the 5 fluorides that have both values, where the mark was 5 of 6. No single step's measured barrier was found. RPBE has no dispersion term, so can put a state that dispersion binds, as it does a large adsorbed molecule, far too high. The methods' agreement is therefore also counted without it. A search with twice the effort and another seed led DFT to a highest saddle or a product over 0.1 eV lower in 8 of 28 repeated cases (by up to 1.19 eV), and to another sort of outcome in 3. On bare oxides alone, it found a lower one in 4 of 7. "], "members": [{"member": "Br", "note": "Cl* + HBr → Br* + HCl. Its own record lists a doubt.", "r²SCAN+rVV10": -0.11, "HSE06-D3(BJ)": -0.17, "rev-vdW-DF2": -0.14, "RPBE": -0.09}, {"member": "CF₃COO", "note": "Cl* + CF₃COOH → CF₃COO* + HCl. The surface after is in the lowest form that was found with the ligand on that atom, and not the path's own. r²SCAN+rVV10 chose that product, and in RPBE the path's own is lower. Its own record lists a doubt.", "r²SCAN+rVV10": 0.26, "rev-vdW-DF2": 0.45, "RPBE": 0.78, "HSE06-D3(BJ)": 0.48, "ωB97M-V": 0.26}, {"member": "CH₃COO", "note": "Cl* + CH₃COOH → CH₃COO* + HCl.", "r²SCAN+rVV10": 0.25, "HSE06-D3(BJ)": 0.38, "rev-vdW-DF2": 0.37, "RPBE": 0.63, "ωB97M-V": 0.22}, {"member": "HCOO", "note": "Cl* + HCOOH → HCOO* + HCl.", "r²SCAN+rVV10": 0.37, "HSE06-D3(BJ)": 0.52, "rev-vdW-DF2": 0.49, "RPBE": 0.62, "ωB97M-V": 0.36}, {"member": "I", "note": "Cl* + HI → I* + HCl. The surface after is in the lowest form that was found with the ligand on that atom, and not the path's own. Its own record lists a doubt.", "r²SCAN+rVV10": -0.16, "rev-vdW-DF2": -0.26, "RPBE": -0.11, "HSE06-D3(BJ)": -0.27, "ωB97M-V": -0.13}, {"member": "Me₂amd", "note": "Cl* + H(Me₂amd) → Me₂amd* + HCl. Me₂amd is N,N'-dimethylacetamidinate. Its own record lists a doubt.", "r²SCAN+rVV10": 0.05, "HSE06-D3(BJ)": 0.15, "rev-vdW-DF2": -0.01, "RPBE": 0.65}, {"member": "acac", "note": "Cl* + Hacac → acac* + HCl. acac is acetylacetonate. The surface after is in the lowest form that was found with the ligand on that atom, and not the path's own. Its own record lists a doubt.", "r²SCAN+rVV10": 0.16, "rev-vdW-DF2": 0.31, "RPBE": 0.84, "ωB97M-V": 0.07}, {"member": "acnac", "note": "Cl* + Hacnac → acnac* + HCl. acnac is 4-iminopent-2-en-2-olate. The surface after is in the lowest form that was found with the ligand on that atom, and not the path's own.", "r²SCAN+rVV10": 0.0, "rev-vdW-DF2": 0.02, "RPBE": 0.85, "HSE06-D3(BJ)": 0.23, "ωB97M-V": 0.02}, {"member": "dmae", "note": "Cl* + Hdmae → dmae* + HCl. dmae is 2-dimethylaminoethoxide. The surface after is in the lowest form that was found with the ligand on that atom, and not the path's own. Its own record lists a doubt.", "r²SCAN+rVV10": -0.74, "rev-vdW-DF2": -0.58, "RPBE": 0.3, "HSE06-D3(BJ)": -0.53, "ωB97M-V": -0.83}, {"member": "hfac", "note": "Cl* + Hhfac → hfac* + HCl. hfac is hexafluoroacetylacetonate. The surface after is in the lowest form that was found with the ligand on that atom, and not the path's own. Its own record lists a doubt.", "r²SCAN+rVV10": 0.32, "rev-vdW-DF2": 0.5, "RPBE": 1.04, "ωB97M-V": 0.3}, {"member": "tfac", "note": "Cl* + Htfac → tfac* + HCl. tfac is trifluoroacetylacetonate. HSE06-D3(BJ) is less sure here.", "r²SCAN+rVV10": 0.19, "HSE06-D3(BJ)": 0.31, "rev-vdW-DF2": 0.34, "RPBE": 0.87, "ωB97M-V": 0.1}], "agreement": {"margin": 0.03, "all methods but RPBE": {"on_each_member's_sign": {"agree": 9, "disagree": 0, "too_close_to_tell": 2}, "on_each_pair's_order": {"agree": 50, "disagree": 1, "too_close_to_tell": 4}}, "all methods": {"on_each_member's_sign": {"agree": 8, "disagree": 1, "too_close_to_tell": 2}, "on_each_pair's_order": {"agree": 33, "disagree": 14, "too_close_to_tell": 8}}, "rev-vdW-DF2 against r²SCAN+rVV10": {"on_each_member's_sign": {"agree": 9, "disagree": 0, "too_close_to_tell": 2}, "on_each_pair's_order": {"agree": 50, "disagree": 0, "too_close_to_tell": 5}, "mean_difference": 0.0818, "mean_absolute_difference_as_percent_of_the_mean_size": 49.0, "mean_absolute_difference_in_changes_between_members_as_percent_of_their_mean_size": 35.5}, "HSE06-D3(BJ) against r²SCAN+rVV10": {"on_each_member's_sign": {"agree": 8, "disagree": 0, "too_close_to_tell": 1}, "on_each_pair's_order": {"agree": 34, "disagree": 1, "too_close_to_tell": 1}, "mean_difference": 0.11, "mean_absolute_difference_as_percent_of_the_mean_size": 62.4, "mean_absolute_difference_in_changes_between_members_as_percent_of_their_mean_size": 37.1}, "ωB97M-V against r²SCAN+rVV10": {"on_each_member's_sign": {"agree": 8, "disagree": 0, "too_close_to_tell": 1}, "on_each_pair's_order": {"agree": 34, "disagree": 0, "too_close_to_tell": 2}, "mean_difference": -0.0311, "mean_absolute_difference_as_percent_of_the_mean_size": 15.5, "mean_absolute_difference_in_changes_between_members_as_percent_of_their_mean_size": 15.6}, "RPBE against r²SCAN+rVV10": {"on_each_member's_sign": {"agree": 9, "disagree": 1, "too_close_to_tell": 1}, "on_each_pair's_order": {"agree": 33, "disagree": 14, "too_close_to_tell": 8}, "mean_difference": 0.526, "mean_absolute_difference_as_percent_of_the_mean_size": 221.8, "mean_absolute_difference_in_changes_between_members_as_percent_of_their_mean_size": 113.6}}}]}